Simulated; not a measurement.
{"film": "amorphous HfSiO₄", "gas": "Kr", "method": "Plane-wave PAW DFT in VASP 6.6.1, at Γ, in fixed periodic cells with one neutral molecule or atom of the gas. The learned potential PET-MAD-S 1.6, with D3, proposed the sites and paths, and chose the optimiser's steps. Any structure here was then relaxed on r²SCAN+rVV10's own forces, with a cutoff of 400 eV and VASP's standard PAW datasets for most non-metals. Those settings also gave the vibrations, and leave multiple bonds such as N₂'s about 1% too long. Energies are single points at those structures, with more accurate datasets and a cutoff of 600 eV, in r²SCAN+rVV10, rev-vdW-DF2, PBE0-D3(BJ) and r²SCAN. The last lacks long-range dispersion, and any of them may prefer another site or path than the first's. Spin is assumed to be absent. Energies have no zero-point or thermal term, unless they say so.", "cells": "The film is modelled by 6 periodic cells, with no surface, which were chosen from 8 for a low energy, a wide gap and few dangling bonds. First the learned potential PET-MAD-S 1.6 quenched them from the melt at a median of about 70 K/ps, with springs to keep hot anions from pairing. r²SCAN, in an earlier build of our DFT code, then aged each by keeping whichever of over 100 local disturbances lowered it, and r²SCAN+rVV10 relaxed it to zero stress. This case tried 5 of them, with their atoms relaxed again in VASP.", "check_against_measurements": "This case has no verdict of its own. r²SCAN+rVV10's medians, with zero-point energy, were compared with measurements by marks that were set beforehand. Plain, melt-quenched amorphous SiO₂ passes, against silica glass. For He, Ne, H₂, O₂, Ar and N₂ the barriers to diffusion are off by 0.11 eV (14%) on average, and the permeabilities, at 200 to 1,000 °C, by a factor of 5. With Kr too, the permeabilities' activation energies are off by 0.16 eV (19%). Ar's barriers are too high, and O₂'s and N₂'s too low. SiO₂ of ordinary density that was built by bond switching is too open: its permeabilities are about 30 times too high, and their activation energies just miss their mark of 25%. A looser set of four barriers to diffusion, whose real films may differ from these cells, is off by 44%, and misses its mark of 35%. He's in amorphous ZrSiO₄ is within 1%, and water's is too low by under 10% in SiO₂ and by about a quarter in porous SiCOH, but H₂'s in hydrogenated carbon is six times too high. Against membranes that probably have pores or defects, with no mark, the activation energies of He and H₂ in SiC:H are six to eight times too high, and in the most methylated SiCOH, He's is about 20% too high and CO₂'s a third of the measured one. So a deposited film may pass a gas far more easily than these cells do.", "known_errors": "These are of the barrier to permeation in r²SCAN+rVV10, with percentages of the values' mean size. A case's cells scatter by 0.42 eV (37%) on average, as a standard deviation, so a median of five is itself rough. In cells of 22 films, nearly all of light elements, eight k-points or single points in a second code (our DFT code) each moved it by under 0.01 eV (under 1%) on average. Relaxing at the final settings moved it by 0.02 eV (1%), mostly through one cell that fell by a fifth. In the learned potential, eight copies of the cell with one molecule lowered it by 0.04 eV (3%) on average, and by up to 0.12 eV, in the 20 that converged. A harder search from another seed gave the same value, to 0.03 eV, in 24 of 28 cells, a lower one in two, a higher one in one, and no path in one. ", "film_alone": {"atoms_in_a_cell": {"Hf": 18, "O": 72, "Si": 18}, "density_g_per_cm3": 5.44, "median_gap_at_Γ_eV": {"r²SCAN+rVV10": 4.67, "rev-vdW-DF2": 4.16, "PBE0-D3(BJ)": 6.6, "r²SCAN": 4.69}}, "definitions": "A cell's path is the lowest that was found on which the gas can go on without end, in any one direction, through the periodic film. A window is a narrow place between two voids, and a top is a maximum of the energy along a path. The barrier to permeation is the highest top's energy minus the free gas's, and is negative where the whole path lies below that. The barrier to diffusion is that top's energy minus the cell's lowest site's, for a gas that has come to equilibrium among the sites. The gas has to stay whole, with no new covalent bond, though it may bind to a metal's ion, and H₂O, NH₃, HF and H₂ to any cation. Nothing here includes pinholes, cracks, grain boundaries, pores wider than a cell or transport after a reaction, any of which can carry far more in a real film. The potential searched the windows, dropping any hop in which the gas reacts, and it alone shows that a path joins up. DFT converged those of its tops that could be the highest, and their rivals, and then relaxed to both sides of the highest. A ring is a loop of the film's bonds at that top. The gas is followed in straight lines from the top to the minima on both sides, and may cross the smallest ring well before or after the top, which counts only if that ring is still whole. A larger ring is also named if one was found around the gas at the top. A top's lowest vibration is taken for the one along the path, and is left out. The gas's vibrations are harmonic, with the film held. One whose force constant is negative or under 0.05 eV/Å² is listed as soft, and is raised to that wherever it's used. The film's strain energy is that of its atoms as they stand, with the gas taken away, minus the relaxed film's. Two of the film's atoms count as bonded up to 0.33 Å beyond their covalent radii's sum, but not a metal to a metal, Si or Ge, nor two cations that only share an edge. A bond is listed as broken or made only if their distance also changes by more than 0.5 Å.", "cells_with_a_value": 5, "median_barrier_to_permeation_eV": {"r²SCAN+rVV10": 2.66, "rev-vdW-DF2": 2.75, "PBE0-D3(BJ)": 2.67, "r²SCAN": 3.03}, "methods_with_dispersion_agree_on_that": {"on_the_sign": true, "spread_eV": 0.09, "as_a_percent_of_r²SCAN+rVV10's": 3}, "median_barrier_to_diffusion_eV": {"r²SCAN+rVV10": 2.44, "rev-vdW-DF2": 2.45, "PBE0-D3(BJ)": 2.44, "r²SCAN": 2.49}, "r²SCAN+rVV10's_medians_with_the_gas's_zero-point_energy_eV": {"permeation": 2.68, "diffusion": 2.44}, "rough_permeability": {"about": "By transition-state theory at each cell's highest top alone: (kT/h) × (q_top/q_gas) × exp(−E/kT) × L²/(3V) ÷ RT. E is the barrier to permeation with no zero-point energy, L the path's repeat and V the cell's volume. q_top is the partition function of the gas's vibrations there, less the lowest, and q_gas the free ideal gas's in a unit volume, both from the bottoms of their wells. Every method takes r²SCAN+rVV10's vibrations. For a dilute gas, the flux through a film is this times the difference in pressure, divided by the thickness. It leaves out other paths and tops, tunnelling, the film's own motion and any change in the film on heating. It's therefore uncertain by a power of ten at best, and by many where the barrier is high, the film is cold or the cells differ.", "median_log10_of_mol_per_m_s_Pa": {"25 °C": {"r²SCAN+rVV10": -59.6, "rev-vdW-DF2": -61.3, "PBE0-D3(BJ)": -59.9, "r²SCAN": -66.0}, "200 °C": {"r²SCAN+rVV10": -42.9, "rev-vdW-DF2": -44.0, "PBE0-D3(BJ)": -43.1, "r²SCAN": -46.9}, "400 °C": {"r²SCAN+rVV10": -34.4, "rev-vdW-DF2": -35.2, "PBE0-D3(BJ)": -34.5, "r²SCAN": -37.2}, "900 °C": {"r²SCAN+rVV10": -25.8, "rev-vdW-DF2": -26.2, "PBE0-D3(BJ)": -25.9, "r²SCAN": -27.4}}, "r²SCAN+rVV10's_in_each_cell": {"25 °C": [-59.6, -65.0, -59.7, -45.7, -48.5], "200 °C": [-42.9, -46.3, -42.9, -34.1, -35.9], "400 °C": [-34.4, -36.9, -34.4, -28.1, -29.5], "900 °C": [-25.8, -27.3, -25.8, -22.1, -23.0]}}, "by_cell": {"cell 1": {"search": "The potential tried 71 windows and relaxed 15 hops among 16 sites, in 12,146 force calls. The path repeats after 11.6 Å. DFT was run at 2 of its 3 tops, and at 0 of rival paths.", "highest_top": {"energy_above_the_free_gas_eV": {"r²SCAN+rVV10": 2.66, "rev-vdW-DF2": 2.79, "PBE0-D3(BJ)": 2.67, "r²SCAN": 3.04}, "r²SCAN+rVV10": {"it_is": "a converged saddle", "zero-point_energy_above_the_free_gas's_eV": 0.02, "gas's_wavenumbers_per_cm": [110, 220], "nearest_contacts_Å": "Kr···O 2.53, Kr···O 2.70, Kr···O 2.76, Kr···Si 2.93, Kr···O 2.94, Kr···O 2.94", "gas's_Bader_charge": 0.03, "from_its_centre_to_the_untouched_film's_nearest_atom_Å": 1.94, "film's_largest_move_Å": "O 0.91", "film's_strain_energy_eV": 1.55, "film's_bonds_changed": {"made": {"Hf–O": 1}}, "film's_atoms_within_4_Å_of_that_centre": "O 0.39 -2.48 0.29; O -0.81 1.91 1.72; O 1.02 2.56 -0.16; Si 0.64 2.48 1.42; O -0.97 -1.95 -1.98; O -1.66 1.50 -1.91; Hf 0.27 2.19 -2.08; O 0.63 0.41 -3.01; Si -0.81 -2.98 -0.68; Si 1.98 -2.70 0.46; O 2.94 -1.51 1.01; O 1.57 1.94 2.62; O 1.54 -0.95 3.13; Hf -1.56 -0.13 -3.35; O -2.20 -3.02 0.10; Si -2.39 2.22 1.85; O -2.97 2.28 0.33; Si -2.47 2.72 -1.13; O -3.78 -1.06 -0.61; O 3.30 -0.14 -2.25"}}, "barrier_to_diffusion_eV": {"r²SCAN+rVV10": 2.44, "rev-vdW-DF2": 2.45, "PBE0-D3(BJ)": 2.44, "r²SCAN": 2.48}, "the_step_across_that_top_in_r²SCAN+rVV10": {"gas's_move_Å": 3.3, "film's_largest_move_Å": 1.1, "smallest_ring_found_that_the_gas_passes_through": "Hf₃Si₄O₇", "top_above_the_minima_on_its_two_sides,_at_the_relaxations'_settings_eV": [1.22, 0.49]}}, "cell 2": {"search": "The potential tried 72 windows and relaxed 15 hops among 21 sites, in 12,505 force calls. The path repeats after 11.2 Å. DFT was run at 1 of its 7 tops, and at 1 of rival paths.", "highest_top": {"energy_above_the_free_gas_eV": {"r²SCAN+rVV10": 2.96, "rev-vdW-DF2": 3.03, "PBE0-D3(BJ)": 2.95, "r²SCAN": 3.3}, "r²SCAN+rVV10": {"it_is": "a converged saddle", "zero-point_energy_above_the_free_gas's_eV": 0.02, "gas's_wavenumbers_per_cm": [130, 230], "nearest_contacts_Å": "Kr···O 2.58, Kr···O 2.60, Kr···O 2.82, Kr···O 2.85, Kr···Si 2.91, Kr···Si 2.95", "gas's_Bader_charge": 0.01, "from_its_centre_to_the_untouched_film's_nearest_atom_Å": 1.86, "film's_largest_move_Å": "O 0.75", "film's_strain_energy_eV": 1.56, "film's_bonds_changed": "none", "film's_atoms_within_4_Å_of_that_centre": "O 1.35 1.85 1.19; O -1.82 -0.94 -1.59; O 1.90 -0.98 1.84; O -1.00 -2.60 0.60; Si -1.34 -2.37 -1.02; Si 1.92 0.62 2.15; O 0.51 2.63 -1.36; Si -1.63 0.29 -2.60; O -1.97 1.67 -1.78; Si 1.28 3.00 0.07; O -0.15 0.53 -3.22; O -0.04 -2.87 -1.79; Hf 1.13 -2.78 1.74; O -0.44 -2.00 2.98; O 3.56 0.18 -0.80; O 0.96 0.67 3.49; Si -1.03 2.99 -1.91; O 2.07 -3.18 0.04"}}, "barrier_to_diffusion_eV": {"r²SCAN+rVV10": 2.83, "rev-vdW-DF2": 2.73, "PBE0-D3(BJ)": 2.79, "r²SCAN": 2.84}, "the_step_across_that_top_in_r²SCAN+rVV10": {"gas's_move_Å": 3.9, "film's_largest_move_Å": 0.6, "smallest_ring_found_that_the_gas_passes_through": "HfSi₅O₆", "top_above_the_minima_on_its_two_sides,_at_the_relaxations'_settings_eV": [2.58, 1.67]}}, "cell 3": {"search": "The potential tried 71 windows and relaxed 11 hops among 18 sites, in 8,969 force calls. The path repeats after 11.5 Å. DFT was run at 2 of its 4 tops, and at 0 of rival paths.", "highest_top": {"energy_above_the_free_gas_eV": {"r²SCAN+rVV10": 2.66, "rev-vdW-DF2": 2.75, "PBE0-D3(BJ)": 2.8, "r²SCAN": 3.03}, "r²SCAN+rVV10": {"it_is": "a converged saddle", "zero-point_energy_above_the_free_gas's_eV": 0.02, "gas's_wavenumbers_per_cm": [100, 210], "nearest_contacts_Å": "Kr···O 2.69, Kr···O 2.70, Kr···Hf 2.79, Kr···Hf 2.80, Kr···O 2.94, Kr···O 3.00", "gas's_Bader_charge": 0.04, "from_its_centre_to_the_untouched_film's_nearest_atom_Å": 1.6, "film's_largest_move_Å": "O 1.14", "film's_strain_energy_eV": 1.83, "film's_bonds_changed": "none", "film's_atoms_within_4_Å_of_that_centre": "O -1.46 1.07 -1.99; O 1.66 -0.54 2.06; Hf -0.10 -0.37 -2.77; Hf 0.09 0.37 2.77; O 0.85 -2.00 -1.98; O -1.51 -0.72 2.49; Si -2.54 1.57 -0.95; O 1.48 0.79 -2.67; O -3.15 0.34 -0.06; Si 2.76 -1.23 1.12; O 3.30 -0.19 0.02; O 2.20 -2.48 0.27; O -2.05 2.80 -0.01; O -0.15 2.36 2.64; Si 1.89 -3.02 -1.23"}}, "barrier_to_diffusion_eV": {"r²SCAN+rVV10": 2.88, "rev-vdW-DF2": 2.87, "PBE0-D3(BJ)": 2.99, "r²SCAN": 2.92}, "the_step_across_that_top_in_r²SCAN+rVV10": {"gas's_move_Å": 4.6, "film's_largest_move_Å": 0.6, "smallest_ring_found_that_the_gas_passes_through": "Hf₃Si₄O₇", "top_above_the_minima_on_its_two_sides,_at_the_relaxations'_settings_eV": [1.76, 2.54]}}, "cell 4": {"search": "The potential tried 71 windows and relaxed 9 hops among 19 sites, in 8,170 force calls. The path repeats after 16.3 Å. DFT was run at 3 of its 5 tops, and at 0 of rival paths.", "highest_top": {"energy_above_the_free_gas_eV": {"r²SCAN+rVV10": 1.84, "rev-vdW-DF2": 1.87, "PBE0-D3(BJ)": 1.93, "r²SCAN": 2.2}, "r²SCAN+rVV10": {"it_is": "a converged saddle", "zero-point_energy_above_the_free_gas's_eV": 0.02, "gas's_wavenumbers_per_cm": [150, 190], "nearest_contacts_Å": "Kr···O 2.74, Kr···O 2.75, Kr···O 2.77, Kr···O 2.84, Kr···O 2.85, Kr···O 2.86", "gas's_Bader_charge": 0.02, "from_its_centre_to_the_untouched_film's_nearest_atom_Å": 2.26, "film's_largest_move_Å": "O 0.49", "film's_strain_energy_eV": 0.79, "film's_bonds_changed": "none", "film's_atoms_within_4_Å_of_that_centre": "O 2.08 0.14 -1.78; O -1.54 -1.66 1.56; O 2.37 -1.31 0.57; O -0.39 0.95 -2.64; O -1.03 0.95 2.48; O -2.38 1.37 -0.80; Si -0.98 -0.64 2.69; Hf -1.98 1.96 1.06; Si 1.21 1.26 -2.57; Si 3.03 -0.39 -0.59; O 0.53 -1.11 3.08; Si -1.77 1.70 -2.25; O 1.35 2.74 -1.93; O -1.33 -3.36 -0.88; O 0.87 -3.40 1.31; O -0.87 3.58 0.75; Si 2.36 -2.78 1.29; O 3.81 0.80 0.12; O -3.51 0.57 1.71; Hf -1.07 -3.61 1.24"}}, "barrier_to_diffusion_eV": {"r²SCAN+rVV10": 2.22, "rev-vdW-DF2": 2.18, "PBE0-D3(BJ)": 2.29, "r²SCAN": 2.28}, "the_step_across_that_top_in_r²SCAN+rVV10": {"gas's_move_Å": 4.0, "film's_largest_move_Å": 0.4, "smallest_ring_found_that_the_gas_passes_through": "Hf₂Si₅O₇", "top_above_the_minima_on_its_two_sides,_at_the_relaxations'_settings_eV": [0.85, 0.83]}}, "cell 5": {"search": "The potential tried 71 windows and relaxed 6 hops among 20 sites, in 7,967 force calls. The path repeats after 11.7 Å. DFT was run at 1 of its 4 tops, and at 0 of rival paths.", "highest_top": {"energy_above_the_free_gas_eV": {"r²SCAN+rVV10": 1.99, "rev-vdW-DF2": 2.06, "PBE0-D3(BJ)": 2.06, "r²SCAN": 2.36}, "r²SCAN+rVV10": {"it_is": "the highest of a few structures that were relaxed across the path, as no saddle converged near the proposed one", "zero-point_energy_above_the_free_gas's_eV": 0.02, "gas's_wavenumbers_per_cm": [120, 210], "nearest_contacts_Å": "Kr···O 2.67, Kr···O 2.70, Kr···O 2.79, Kr···O 2.80, Kr···O 2.89, Kr···Hf 2.90", "gas's_Bader_charge": 0.02, "from_its_centre_to_the_untouched_film's_nearest_atom_Å": 2.04, "film's_largest_move_Å": "O 0.65", "film's_strain_energy_eV": 0.92, "film's_bonds_changed": "none", "film's_atoms_within_4_Å_of_that_centre": "O -1.74 1.66 -1.15; O 0.56 -2.64 0.18; O 2.55 -1.04 -0.39; O 0.26 2.76 0.38; O 0.01 -1.63 2.38; Hf 1.92 -1.62 1.45; O -2.25 -0.94 -1.77; O 2.28 0.33 2.06; Si -2.83 0.47 -1.20; Si -1.15 2.93 -0.36; O -3.17 0.15 0.37; Hf 1.80 2.35 1.55; Si 3.46 0.25 -0.62; O 3.21 1.67 0.14; O 0.45 1.94 3.09; O 1.50 2.78 -2.05; Hf -0.56 -3.53 1.69; O -2.54 -2.72 1.38"}}, "barrier_to_diffusion_eV": {"r²SCAN+rVV10": 2.41, "rev-vdW-DF2": 2.4, "PBE0-D3(BJ)": 2.44, "r²SCAN": 2.49}, "the_step_across_that_top_in_r²SCAN+rVV10": {"gas's_move_Å": 5.3, "film's_largest_move_Å": 0.8, "smallest_ring_found_that_the_gas_passes_through": "Hf₄Si₂O₆", "top_above_the_minima_on_its_two_sides,_at_the_relaxations'_settings_eV": [1.63, 0.99]}}}, "run_times": ["r²SCAN+rVV10 relaxation and vibrations of the free gas, in VASP (1 atoms): 47 s on 16 vCPUs (AMD EPYC).", "single points in r²SCAN+rVV10, then rev-vdW-DF2, then r²SCAN, then PBE0-D3(BJ), in VASP, 16 runs (1 to 109 atoms): 177 to 2,445 s each on 16 vCPUs (AMD EPYC, Intel Xeon).", "r²SCAN+rVV10 relaxation of the film alone, in VASP, 10 runs (108 atoms): 361 to 3,890 s each on 16 vCPUs (AMD EPYC, Intel Xeon).", "the search for sites and paths with the learned potential PET-MAD-S 1.6, 5 runs (109 atoms): 779 to 3,375 s each on 16 vCPUs (AMD EPYC, Intel Xeon).", "r²SCAN+rVV10 relaxation of the gas at a site, in VASP, 11 runs (109 atoms): 234 to 544 s each on 16 vCPUs (AMD EPYC, Intel Xeon).", "r²SCAN+rVV10 search for the saddle at a top, in VASP, 10 runs (109 atoms): 420 to 869 s each on 16 vCPUs (AMD EPYC, Intel Xeon).", "r²SCAN+rVV10 relaxations from both sides of the highest top, in VASP, 5 runs (109 atoms): 1,295 to 2,642 s each on 16 vCPUs (AMD EPYC).", "single points in r²SCAN+rVV10, in VASP, 10 runs (108 atoms): 314 to 677 s each on 16 vCPUs (AMD EPYC, Intel Xeon).", "r²SCAN+rVV10 vibrations of the gas in the held film, in VASP, 10 runs (109 atoms): 556 to 911 s each on 16 vCPUs (AMD EPYC, Intel Xeon)."]}